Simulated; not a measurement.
{"formula": "BaPdO2", "space_group": "Cmcm", "property": "band gap under pressure", "method": {"name": "r²SCAN, from cells of slightly less and more volume with the shape and atoms relaxed, at 0 K", "program": "dft", "known_error": "In our tests of r²SCAN on nine mostly stiff crystals without moments, the gap's dE/d ln V was on average 1.0 eV from the measured one and its dE/dP 7 meV per GPa, though a soft crystal's error per GPa can be many times that."}, "caution": "Some of these results are doubtful; see the notes after them.", "values": {"gap_slope_with_pressure_meV_per_GPa": -57.0, "gap_slope_with_log_volume_eV": 3.94, "least_direct_gap_slope_with_log_volume_eV": null, "hydrostatic_bulk_modulus_GPa": 69.1}, "structure": {"cell": {"a": 5.855, "b": 9.1, "c": 5.294}, "sites": [["Ba", "4c", 0, 0.3467, 0.25], ["Pd", "4a", 0, 0, 0], ["O", "8g", 0.2305, 0.0857, 0.25]], "relaxed_in": "r²SCAN", "starting_structure": "a calculated one from the Alexandria database"}, "ground_state": {"method": "r²SCAN", "program": "dft", "energy_above_hull_meV_per_atom": 31, "band_gap_eV": 1.03, "magnetic_order": "none"}, "notes_on_the_results": {"notes": ["With 2% less and more volume (steps of 0.02 in ln V), and the shape and atoms relaxed, the pressure changes by +1.46 and −1.30 GPa, which is a bulk modulus of 69.1 GPa. Each 1% of volume changes a by 0.41%, b by 0.16% and c by 0.43%.", "The r²SCAN gap changes by −79 meV when squeezed and by +78 meV when stretched, so dE/d ln V is 3.94 eV and dE/dP is −57.0 meV per GPa.", "The least direct gap changes by −108 meV when squeezed and by +74 meV when stretched. Those make no single slope. The squeezed side alone gives a dE/d ln V of 5.39 eV and the stretched side 3.72, and neither counts as a result.", "In this method a strain lowers the structure's energy, so it is mechanically unstable, and these results are for it with its symmetry kept.", "The remaining notes are on the crystal's structure and ground state.", "The crystal lies 31 meV per atom above another structure of this formula, one from our own calculations in space group Pnma.", "In our tests on compounds of Rh, Ir, Pd, Pt or Au with oxygen or a halogen, so narrow a gap in r²SCAN was typically 45 to 65% narrower than HSE06's, which may itself be too wide."]}, "run_times": {"this_property": ["r²SCAN relaxation in a fixed cell, 6 runs (8 atoms, 256 k-points): from 6 s (1 step) to 13 s (4 steps) on 16 vCPUs (AMD EPYC), summing to 54 s.", "r²SCAN single point with band energies, 3 runs (8 atoms): from 7 s (72 k-points, bands at 34 k-points) to 10 s (180 k-points, bands at 58 k-points) on 4 vCPUs (AMD EPYC), summing to 26 s.", "Together these used 16 vCPU-minutes."]}}